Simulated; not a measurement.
{"formula": "MnPuO4(OH)2", "space_group": "Cm", "property": "electric field gradients and quadrupole couplings", "method": {"name": "r²SCAN+U (U = 1.7 eV on Mn and 1 eV on Pu)", "program": "dft", "known_error": "In our tests on 74 crystals, none a known magnet or with a U, 83 quadrupole couplings lay typically 10% from the measured ones, but small ones can be far off, and in four salts with nearly degenerate d orbitals Fe's Mössbauer splittings were mostly 1.6 to 3 times too large."}, "notes": ["The gradients are for atoms at rest. Vzz is the tensor's principal value of largest size. A coupling is the size of eQVzz/h, for the isotope's tabulated quadrupole moment Q (Stone, IAEA, INDC(NDS)-0833, 2021). A site's number counts its element's sites in the structure's order.", "Spin–orbit coupling is left out, which can move the gradients at and beside Pu. In our tests it moved some heavy elements' by next to nothing, and Bi's in Bi₂Se₃ by over half.", "The gradients are those of the magnetic state, whose order, uneven filling of the orbitals or slight distortion can give a site a gradient or an asymmetry that the structure's symmetry forbids. Where it makes a site's atoms differ, the largest is given. An NQR line leaves out the hyperfine field of that order, which would split it.", "Our tests had no ²H. Where water or a CH₃, NH₃ or NH₄ group turns, a measured coupling is an average, and can be far smaller.", "The remaining notes are on the crystal's structure and ground state.", "In our tests on oxides, the gap in r²SCAN with a U missed measured ones by 0.5 eV on average, and was about as often too wide as too narrow.", "r²SCAN+U can choose the wrong magnetic order, or give one to a crystal that really has none."], "caution": "The crystal's structure or ground state is in some doubt; see the notes after the results.", "values": {"sites": {"Mn": {"Vzz_1e21_V_per_m2": 4.85, "asymmetry": 0.08, "Vzz_axis": "at 89° to its shortest bond (to O)", "isotope": "55Mn", "quadrupole_coupling_size_MHz": 38.7, "highest_NQR_line_MHz": 11.6}, "Pu": {"Vzz_1e21_V_per_m2": null}, "O1": {"Vzz_1e21_V_per_m2": 5.8, "asymmetry": 0.2, "isotope": "17O", "quadrupole_coupling_size_MHz": 3.59, "highest_NQR_line_MHz": 1.07}, "O2": {"Vzz_1e21_V_per_m2": 5.41, "asymmetry": 0.15, "isotope": "17O", "quadrupole_coupling_size_MHz": 3.35, "highest_NQR_line_MHz": 1.0}, "O3": {"Vzz_1e21_V_per_m2": -9.7, "asymmetry": 0.46, "isotope": "17O", "quadrupole_coupling_size_MHz": 6.0, "highest_NQR_line_MHz": 1.73}, "O4": {"Vzz_1e21_V_per_m2": 5.45, "asymmetry": 0.64, "isotope": "17O", "quadrupole_coupling_size_MHz": 3.37, "highest_NQR_line_MHz": 0.947}, "H": {"Vzz_1e21_V_per_m2": 2.6, "asymmetry": 0.18, "isotope": "2H", "quadrupole_coupling_size_MHz": 0.18, "highest_NQR_line_MHz": 0.143}}}, "structure": {"cell": {"a": 8.939, "b": 5.68, "c": 5.183, "beta": 120.87}, "sites": [["Mn", "2a", 0, 0, 0], ["Pu", "2a", 0.4983, 0, 0.4719], ["O", "2a", 0.2805, 0, 0.4062], ["O", "2a", 0.72, 0, 0.561], ["O", "4b", 0.0836, 0.2357, 0.8351], ["O", "4b", 0.4207, 0.2634, 0.151], ["H", "4b", 0.2146, 0.2412, 0.9542]], "relaxed_in": "r²SCAN+U (U = 1.7 eV on Mn and 1 eV on Pu)", "starting_structure": "a calculated one from the Alexandria database"}, "ground_state": {"method": "r²SCAN+U", "program": "dft", "energy_above_hull_meV_per_atom": 187, "magnetic_order": "ferromagnetic"}, "notes_on_the_results": {"notes": ["In 10²¹ V/m², Vzz comes out as +143 (asymmetry 0.03) at Pu. That isn't given as a value, since the f shell may be partly filled, and this calculation can't be relied on for which of its orbitals are filled.", "By Löwdin's projections, Mn's d orbitals hold 4.98 electrons, and dxy + dx²−y² − (dxz + dyz)/2 − dz² is −0.29, with z along the axis of Vzz. These counts move charge from anions to cations, so they compare only between sites with like neighbours, and to about 0.03 electron. A positive imbalance makes Vzz more positive, but uneven p orbitals, which aren't counted, often outweigh it.", "The remaining notes are on the crystal's structure and ground state.", "The ground state's moments on plutonium are the spins alone, without the orbital moments that spin–orbit coupling brings. The real moments on plutonium, and their order, may be quite different, or they may vanish.", "The gap depends on the magnetic order: on the k-points of the final runs in r²SCAN+U, an order with opposed spins at +13.5 meV per Mn or Pu atom has a gap about 0.5 eV wider than the given order's.", "The electrons with a U may settle in several states, and this is the lowest that a search found in this cell."]}, "run_times": {"this_property": ["r²SCAN+U single point with electric field gradients (10 atoms, 384 k-points, spin-polarised): 52 s on 16 vCPUs (Intel Xeon).", "r²SCAN+U single point (10 atoms, 384 k-points, spin-polarised): 92 s on 16 vCPUs (Intel Xeon).", "Together these used 38 vCPU-minutes."]}}